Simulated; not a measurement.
{"formula": "Pb3GeO5", "space_group": "P2_1", "property": "electronic permittivity and Born charges", "method": {"name": "HSE06 perturbation theory, with the ions held, on the structure from r²SCAN", "program": "dft", "known_error": "In our tests of HSE06 on 19 crystals without moments, the electronic permittivity was typically 2% from the measured one, and at worst 35% too low."}, "notes": ["The indices and the reflectance, at normal incidence, hold well below the gap and above the vibrations, and the polarisability is by Clausius and Mossotti's relation. A single permittivity is a mean over directions, and the single index and the reflectance follow from the mean electronic permittivity. The principal indices are listed lowest first, and the birefringence is their spread.", "Tensors have x along a and y in the plane of a and b, and a Born tensor is that of the atom at its site's listed position, with a row for each direction of the field. An element's sites are numbered in the structure's order.", "The structure's stability wasn't tested in HSE06.", "The values leave out spin–orbit coupling.", "The remaining notes are on the crystal's structure and ground state.", "The gap in r²SCAN is typically 20 to 30% too narrow, by our tests.", "With spin–orbit coupling a gap in r²SCAN is usually too narrow, so it needn't be nearer the real one than the gap without."], "caution": "The crystal's structure or ground state is in some doubt; see the notes after the results.", "structure": {"cell": {"a": 5.314, "b": 10.552, "c": 5.543, "beta": 93.17}, "sites": [["Pb", "2a", 0.0058, 0, 0.019], ["Pb", "2a", 0.0146, 0.7332, 0.4953], ["Pb", "2a", 0.476, 0.2487, 0.0526], ["Ge", "2a", 0.4758, 0.0082, 0.5536], ["O", "2a", 0.1248, 0.6936, 0.8933], ["O", "2a", 0.2, 0.5434, 0.4029], ["O", "2a", 0.3332, 0.0691, 0.8109], ["O", "2a", 0.3296, 0.0904, 0.3058], ["O", "2a", 0.4265, 0.8446, 0.5323]], "relaxed_in": "r²SCAN", "starting_structure": "a measured one from the Crystallography Open Database"}, "values": {"electronic_permittivity": 4.76, "refractive_index": 2.18, "principal_refractive_indices": [2.121, 2.201, 2.221], "birefringence": 0.1, "reflectance_below_the_gap": 0.138, "electronic_polarisability_Å3_per_formula_unit": 20.6, "electronic_permittivity_tensor": [[4.8, 0, 0.2], [0, 4.84, 0], [0.2, 0, 4.63]], "born_charges_e": [{"site": "Pb1", "mean": 3.0, "tensor": [[2.86, -0.2, 0.06], [0.05, 3.09, 0.23], [0.03, 0.47, 3.04]]}, {"site": "Pb2", "mean": 3.01, "tensor": [[3.11, 0.11, 0.13], [0.29, 2.89, -0.04], [0.16, 0.28, 3.04]]}, {"site": "Pb3", "mean": 3.0, "tensor": [[3.31, 0.54, 0.38], [0.17, 2.75, 0.35], [0.37, 0.21, 2.95]]}, {"site": "Ge", "mean": 3.64, "tensor": [[3.62, -0.44, 0], [-0.04, 3.76, -0.1], [0.13, -0.17, 3.55]]}, {"site": "O1", "mean": -2.75, "tensor": [[-3.02, -0.92, -0.37], [-0.94, -2.68, 0.47], [-0.37, 0.54, -2.55]]}, {"site": "O2", "mean": -2.43, "tensor": [[-2.78, 0.62, -0.36], [0.8, -2.3, -0.28], [-0.15, -0.48, -2.22]]}, {"site": "O3", "mean": -2.51, "tensor": [[-2.53, -0.13, 0.68], [-0.26, -2.27, -0.31], [0.59, -0.48, -2.72]]}, {"site": "O4", "mean": -2.54, "tensor": [[-2.4, -0.01, -0.22], [0.09, -2.33, 0.5], [-0.53, 0.55, -2.9]]}, {"site": "O5", "mean": -2.42, "tensor": [[-2.17, -0.34, -0.29], [-0.56, -2.9, 0.34], [-0.22, 0.18, -2.18]]}]}, "ground_state": {"method": "r²SCAN", "program": "dft", "energy_above_hull_meV_per_atom": 0, "magnetic_order": "none"}, "notes_on_the_results": {"notes": ["The remaining notes are on the crystal's structure and ground state.", "Learned potentials relaxed some other structures of this formula and put them higher, and DFT didn't calculate them, so one may still be lower."]}, "run_times": {"this_property": ["HSE06 single point (18 atoms, 16 k-points): 17 s on 16 vCPUs (AMD EPYC).", "HSE06 DFPT permittivity and Born charges with their ground state (18 atoms, 16 k-points, further k-points of its own for the field's response): 83 s on 16 vCPUs (AMD EPYC).", "Together these used 27 vCPU-minutes."]}}